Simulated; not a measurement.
{"formula": "LaAlO3", "space_group": "R-3c", "property": "a dopant's or impurity's charge states, levels and formation energy", "of": {"defect": "interstitial Ag"}, "series": ["Guests between the atoms in LaAlO3 (R-3c)", "Ag between the atoms in different crystals"], "results": {"r²SCAN": {"method": {"name": "r²SCAN supercell at one k-point, searched from several starting structures in PBEsol, corrected for its size, and set against HSE06's band edges, with the energies of the states that are stable or nearly so from a larger supercell of 200 atoms", "program": "VASP 6.6.1 for the supercells and the alignment of the band edges, and our DFT code for the host's permittivities, gap in HSE06 and competing phases, with our own scripts for the search, the relaxations and the size correction", "known_error": "As it's run here, against 10 measured levels of interstitials (all in Si or Ge), this method was 0.08 eV off on average, or 7% of the gap (18% at worst), where guessing mid-gap is 27% off. Any that it didn't find in the gap (2) count as at its edge. That passed our mark. As it's run here, against 33 measured levels of 4d and 5d metals on a site (21 in Si or Ge), this method was 0.18 eV off on average, or 14% of the gap (35% at worst), and mostly too high, where guessing mid-gap is 26% off. Any that it didn't find in the gap (5) count as at its edge. That passed our mark. The tests of the method as it's run here weren't blind: the calculation, and our rules for which values count, were refined after results on those cases had been seen, though nothing was fitted to them. Formation energies were checked only for 8 interstitial 3d metals in Si, and were 0.43 eV (16%) from measured ones on average, and mostly too low.", "formation_energies": "They are VASP's, all lowered by 0.07 eV, which is our DFT code's difference from it on single points at a charge of +1, each with its own elements. That is because VASP's PAW files here are lighter."}, "values": {"host_band_gap_in_HSE06_eV": 5.32, "stable_charges": [3, 2, 1, -1], "further_charges_may_be_stable": true, "transition_levels": [{"charges": "+3/+2", "above_valence_band_eV": 1.19, "below_conduction_band_eV": 4.13}, {"charges": "+2/+1", "above_valence_band_eV": 1.81, "below_conduction_band_eV": 3.51}, {"charges": "+1/-1", "above_valence_band_eV": 4.91, "below_conduction_band_eV": 0.41}], "formation_energy_with_fermi_level_at_valence_band_top_eV": {"+3": 2.46, "+2": 3.64, "+1": 5.45, "0": 10.56, "-1": 15.28}, "formation_energy_with_fermi_level_in_mid_gap_eV": 8.11, "growth_for_these_energies": {"favours_the_defect": "most", "chemical_potentials_from_elements_at_0_K_eV": {"Ag": 0.0}, "in_equilibrium_with": ["elemental Ag"]}, "unpaired_electrons": {"+3": 0, "+2": 1, "+1": 0, "-1": 0}, "capture_of_a_carrier": {"charge_before": 2, "captures": "electron", "zero_phonon_line_eV": 3.51, "relaxation_energy_eV": 1.02, "mean_phonon_energy_meV": 78, "huang_rhys_factor": 13.1, "classical_barrier_to_nonradiative_capture_eV": 1.52, "emission_peak_if_radiative_eV": 2.49, "emission_width_at_300_K_eV": 0.7}}, "bader_charges": {"method": "Bader's partition of r²SCAN's density in our DFT code, on VASP's structures and spins, in units of e. They are usually much smaller than formal charges.", "by_the_cell's_charge": {"+3": {"guest": 1.04, "nearest_neighbours": [{"element": "O", "count": 4, "mean_charge": -1.32, "in_the_perfect_crystal": -1.58}]}, "+2": {"guest": 0.82, "nearest_neighbours": [{"element": "O", "count": 4, "mean_charge": -1.42, "in_the_perfect_crystal": -1.58}]}, "+1": {"guest": 0.56, "nearest_neighbours": [{"element": "La", "count": 2, "mean_charge": 2.01, "in_the_perfect_crystal": 2.15}, {"element": "O", "count": 4, "mean_charge": -1.51, "in_the_perfect_crystal": -1.58}]}, "−1": {"guest": -0.55, "nearest_neighbours": [{"element": "La", "count": 4, "mean_charge": 2.04, "in_the_perfect_crystal": 2.15}, {"element": "Al", "count": 2, "mean_charge": 2.56, "in_the_perfect_crystal": 2.6}, {"element": "O", "count": 5, "mean_charge": -1.53, "in_the_perfect_crystal": -1.58}]}}}, "second_code": {"method": "Our DFT code repeated the stable states in r²SCAN as single points on VASP's structures and spins, with its own PAW files and its own energies of the elements. It then searched each for a lower electronic state, with the spin free and the atoms held. The structures, the band edges, any change in a larger supercell and any hydrogen-like estimate are taken from the first calculation, so those aren't checked.", "levels_above_valence_band": {"(+3/+2)": {"VASP_eV": 1.19, "dft_eV": 1.2, "difference_as_percent_of_the_gap": 0.3}, "(+2/+1)": {"VASP_eV": 1.81, "dft_eV": 1.8, "difference_as_percent_of_the_gap": -0.1}, "(+1/−1)": {"VASP_eV": 4.91, "dft_eV": 4.93, "difference_as_percent_of_the_gap": 0.4}}, "formation_energy_from_the_elements_in_mid_gap": {"VASP_eV": 8.19, "dft_eV": 8.11, "difference_as_percent": -0.9}, "search_by_charge": {"+3": "It found no state more than 0.05 eV lower.", "+2": "It found no state more than 0.05 eV lower.", "+1": "It found no state more than 0.05 eV lower.", "−1": "It found no state more than 0.05 eV lower."}}, "g0w0": {"method": "Our DFT code ran G₀W₀ from r²SCAN, without spin–orbit coupling, on the host's own cell, with a k-mesh of 3×3×3, and on the defect's closed shells, with the supercell's 80 sites and one k-point. A closed shell's quasiparticle gives the level with the atoms held, and our own code corrects that for the cell's size, taking its charge as a point. VASP's energy of the relaxation that follows is added where an electron leaves, and subtracted where one arrives. A level that takes several electrons at once is the mean of its steps. These levels weren't converged in the cell's size or checked against measurements, and a d or f level can depend strongly on the functional from which G₀W₀ starts.", "host's_gap_eV": 5.89, "levels": {"(+3/+2)": {"r²SCAN's_level_as_percent_of_HSE06's_gap": 22, "G₀W₀'s_level_above_its_valence_band_eV": 1.02, "as_percent_of_its_gap": 17, "steps": [{"from_charge": 3, "to_charge": 2, "G₀W₀'s_level_with_the_atoms_held_eV": 2.02, "r²SCAN's_relaxation_energy_eV": 1.0, "change_in_a_larger_supercell_eV": -0.01}]}, "(+2/+1)": {"r²SCAN's_level_as_percent_of_HSE06's_gap": 34, "G₀W₀'s_level_above_its_valence_band_eV": 1.69, "as_percent_of_its_gap": 29, "steps": [{"from_charge": 1, "to_charge": 2, "G₀W₀'s_level_with_the_atoms_held_eV": 0.98, "r²SCAN's_relaxation_energy_eV": 0.8, "change_in_a_larger_supercell_eV": -0.08}]}}}}, "HSE06": {"method": {"name": "HSE06 supercell at one k-point, with the atoms relaxed from where r²SCAN left them after a search in PBEsol, and corrected for its size, with r²SCAN's changes of energy in a larger supercell of 200 atoms", "program": "Our DFT code, after the semilocal runs in VASP 6.6.1, with our own scripts for the search, the relaxations and the size correction", "known_error": "As it's run here, against 9 measured levels of interstitials (all in Si or Ge), this method was 0.13 eV off on average, or 12% of the gap (28% at worst), where guessing mid-gap is 26% off. Any that it didn't find in the gap (2) count as at its edge. That missed our pass mark, since it lacked over a fifth of the levels. It gave no value for 1 more. As it's run here, against 33 measured levels of 4d and 5d metals on a site (21 in Si or Ge), this method was 0.12 eV off on average, or 10% of the gap (32% at worst), and mostly too high, where guessing mid-gap is 26% off. Any that it didn't find in the gap (6) count as at its edge. That passed our mark. The tests of the method as it's run here weren't blind: the calculation, and our rules for which values count, were refined after results on those cases had been seen, though nothing was fitted to them."}, "values": {"host_band_gap_eV": 5.48, "stable_charges": [3, 2, 1, -1], "further_charges_may_be_stable": true, "transition_levels": [{"charges": "+3/+2", "above_valence_band_eV": 0.97, "below_conduction_band_eV": 4.51}, {"charges": "+2/+1", "above_valence_band_eV": 1.58, "below_conduction_band_eV": 3.9}, {"charges": "+1/-1", "above_valence_band_eV": 4.96, "below_conduction_band_eV": 0.52}], "capture_of_a_carrier": {"charge_before": 2, "captures": "electron", "zero_phonon_line_eV": 3.9, "relaxation_energy_eV": 1.17, "mean_phonon_energy_meV": 80, "huang_rhys_factor": 14.6, "classical_barrier_to_nonradiative_capture_eV": 1.6, "emission_peak_if_radiative_eV": 2.73, "emission_width_at_300_K_eV": 0.75}}}, "DD-RSH-CAM": {"method": {"name": "DD-RSH-CAM supercell at one k-point, with the atoms relaxed from where r²SCAN left them after a search in PBEsol, and corrected for its size, with r²SCAN's changes of energy in a larger supercell of 200 atoms", "program": "Our DFT code, after the semilocal runs in VASP 6.6.1, with our own scripts for the search, the relaxations and the size correction", "known_error": "As it's run here, against 9 measured levels of interstitials (all in Si or Ge), this method was 0.23 eV off on average, or 20% of the gap (54% at worst), and mostly too high, where guessing mid-gap is 26% off. Any that it didn't find in the gap (2) count as at its edge. That missed our pass mark, since it lacked over a fifth of the levels. It gave no value for 1 more. As it's run here, against 31 measured levels of 4d and 5d metals on a site (21 in Si or Ge), this method was 0.17 eV off on average, or 13% of the gap (32% at worst), and mostly too high, where guessing mid-gap is 25% off. Any that it didn't find in the gap (6) count as at its edge. That passed our mark. It gave no value for 2 more. The tests of the method as it's run here weren't blind: the calculation, and our rules for which values count, were refined after results on those cases had been seen, though nothing was fitted to them."}, "values": {"host_band_gap_eV": 6.42, "stable_charges": [3, 2, 1, -1], "further_charges_may_be_stable": true, "transition_levels": [{"charges": "+3/+2", "above_valence_band_eV": 1.42, "below_conduction_band_eV": 5.0}, {"charges": "+2/+1", "above_valence_band_eV": 2.22, "below_conduction_band_eV": 4.2}, {"charges": "+1/-1", "above_valence_band_eV": 5.74, "below_conduction_band_eV": 0.68}], "capture_of_a_carrier": {"charge_before": 2, "captures": "electron", "zero_phonon_line_eV": 4.2, "relaxation_energy_eV": 1.24, "mean_phonon_energy_meV": 81, "huang_rhys_factor": 15.3, "classical_barrier_to_nonradiative_capture_eV": 1.77, "emission_peak_if_radiative_eV": 2.96, "emission_width_at_300_K_eV": 0.78}}}}, "agreement": "The functionals r²SCAN, HSE06 and DD-RSH-CAM agree that this defect can turn positive (a donor level) or negative (an acceptor level), and that it is stable at a charge of +3, +2, +1 and −1. A level counts here however deep it is, and needn't dope the crystal. Further charges may be stable in each. Of the levels that can be compared, (+2/+1) differs most: r²SCAN, HSE06 and DD-RSH-CAM put it 34%, 29% and 35% of the way up their gaps, and differ by 6% of the gap. These results aren't independent: the hybrids start from r²SCAN's structures and spins, or from each other's, and try no other charge, and r²SCAN takes HSE06's band edges.", "formation_energy_from_the_elements_in_mid_gap": {"about": "The guest comes from its element at 0 K, and any atom that it replaces returns to its own, so no compound limits their chemical potentials. The Fermi level is in the middle of HSE06's gap, and each method has its own lowest charge there. The elements have r²SCAN's structures and magnetic orders in each method, but for weak moments and moves worth under 0.05 eV, and any change that r²SCAN found in a larger supercell is added in each. Unless it's noted otherwise, the r²SCAN and rev-vdW-DF2 values are VASP's, shifted by our DFT code's difference from it on single points in r²SCAN. The HSE06 value comes from the same code and supercells as its levels, with no dispersion forces. The rev-vdW-DF2 value comes from single points in VASP on r²SCAN's structures and spins, at each charge within 0.5 eV of the lowest in r²SCAN. HSE06's and rev-vdW-DF2's formation energies haven't been checked against measurements.", "r²SCAN": {"program": "VASP, shifted towards our DFT code", "charge": 1, "energy_eV": 8.11}, "HSE06": {"program": "our DFT code", "charge": 1, "energy_eV": 8.11, "by_charge_with_fermi_level_at_valence_band_top_eV": {"+3": 2.82, "+2": 3.79, "+1": 5.37, "−1": 15.29}}, "rev-vdW-DF2": {"program": "VASP, shifted towards our DFT code", "charge": 1, "energy_eV": 8.04}, "agreement": {"on_the_sign": "they agree", "spread_eV": 0.07, "spread_as_percent_of_the_mean_size": 1}}, "explaining_quantities": {"about": "These are for the first supercell, and the charges that came out stable, except those whose energy is only an estimate. Each functional relaxes from the last one's structure, and stops once it's predicted to gain under 8 meV more (16 in r²SCAN, after its first step), so distances may be a few hundredths of an Å off its own minimum, or still the last one's. One k-point can split bonds that should be equal, by as much as 6% for a soft centre in a narrow gap, and so a splitting of that size doesn't show a real distortion. A guest's move off its site may be false too. Orbitals are Kohn–Sham ones at the supercell's one k-point, which misses the band edges, and count from that functional's own valence-band top with no correction for the cell's charge, so they aren't transition levels. The nearest atoms needn't all be bonded.", "host_band_edges_on_r²SCAN's_structure_with_the_mean_potentials_aligned": {"r²SCAN": {"valence_band_top_eV": 0.0, "conduction_band_bottom_eV": 4.39}, "HSE06": {"valence_band_top_eV": -0.78, "conduction_band_bottom_eV": 4.54}}, "host_static_permittivity_in_r²SCAN_principal_values": [26.1, 26.1, 29.2], "r²SCAN": {"moments_and_shares": "within VASP's atomic spheres", "by_charge": {"+3": {"nearest_atoms_Å": {"O": [1.96, 1.96, 1.97, 1.97]}, "largest_move_of_a_host_atom_Å": 0.67, "the_cell's_moment_μB": 0, "highest_filled_orbital": {"eV": -0.19, "percent_on_the_guest": 0}, "lowest_empty_orbital": {"eV": 0.93, "percent_on_the_guest": 37}}, "+2": {"nearest_atoms_Å": {"O": [2.05, 2.05, 2.07, 2.07], "La": [2.54, 2.54]}, "largest_move_of_a_host_atom_Å": 0.64, "the_cell's_moment_μB": 1, "moment_on_the_guest_μB": 0.33, "highest_filled_orbital": {"eV": 0.61, "percent_on_the_guest": 34}, "lowest_empty_orbital": {"eV": 1.46, "percent_on_the_guest": 40}}, "+1": {"nearest_atoms_Å": {"O": [2.13, 2.13, 2.16, 2.18], "La": [2.51, 2.52]}, "largest_move_of_a_host_atom_Å": 0.62, "the_cell's_moment_μB": 0, "highest_filled_orbital": {"eV": 1.27, "percent_on_the_guest": 40}, "lowest_empty_orbital": {"eV": 4.37, "percent_on_the_guest": 7}}, "-1": {"nearest_atoms_Å": {"O": [2.28, 2.46, 2.54, 2.61, 2.62], "Al": [2.28, 2.4], "La": [2.65, 2.69]}, "largest_move_of_a_host_atom_Å": 2.06, "the_cell's_moment_μB": 0, "highest_filled_orbital": {"eV": 2.62, "percent_on_the_guest": 35}, "lowest_empty_orbital": {"eV": 4.72, "percent_on_the_guest": 4}}}}, "HSE06": {"moments_and_shares": "Hirshfeld's and Voronoi's, in our DFT code", "by_charge": {"+3": {"nearest_atoms_Å": {"O": [1.94, 1.94, 1.94, 1.94]}, "largest_move_of_a_host_atom_Å": 0.67, "the_cell's_moment_μB": 0, "highest_filled_orbital": {"eV": -0.18, "percent_on_the_guest": 0}, "lowest_empty_orbital": {"eV": 2.19, "percent_on_the_guest": 34}}, "+2": {"nearest_atoms_Å": {"O": [2.04, 2.04, 2.04, 2.04], "La": [2.55, 2.55]}, "largest_move_of_a_host_atom_Å": 0.65, "the_cell's_moment_μB": 1, "moment_on_the_guest_μB": 0.37, "highest_filled_orbital": {"eV": 0.6, "percent_on_the_guest": 26}, "lowest_empty_orbital": {"eV": 2.69, "percent_on_the_guest": 37}}, "+1": {"nearest_atoms_Å": {"O": [2.14, 2.15, 2.16, 2.17], "La": [2.5, 2.51]}, "largest_move_of_a_host_atom_Å": 0.61, "the_cell's_moment_μB": 0, "highest_filled_orbital": {"eV": 1.15, "percent_on_the_guest": 31}, "lowest_empty_orbital": {"eV": 5.41, "percent_on_the_guest": 6}}, "-1": {"nearest_atoms_Å": {"O": [2.26, 2.47, 2.52, 2.62, 2.63], "Al": [2.29, 2.41], "La": [2.67, 2.72]}, "largest_move_of_a_host_atom_Å": 2.07, "the_cell's_moment_μB": 0, "highest_filled_orbital": {"eV": 3.08, "percent_on_the_guest": 32}, "lowest_empty_orbital": {"eV": 5.83, "percent_on_the_guest": 4}}}}, "DD-RSH-CAM": {"moments_and_shares": "Hirshfeld's and Voronoi's, in our DFT code", "by_charge": {"+3": {"nearest_atoms_Å": {"O": [1.93, 1.93, 1.93, 1.93]}, "largest_move_of_a_host_atom_Å": 0.69, "the_cell's_moment_μB": 0, "highest_filled_orbital": {"eV": -0.18, "percent_on_the_guest": 0}, "lowest_empty_orbital": {"eV": 3.42, "percent_on_the_guest": 35}}, "+2": {"nearest_atoms_Å": {"O": [2.04, 2.04, 2.04, 2.04]}, "largest_move_of_a_host_atom_Å": 0.66, "the_cell's_moment_μB": 1, "moment_on_the_guest_μB": 0.38, "highest_filled_orbital": {"eV": 0.45, "percent_on_the_guest": 23}, "lowest_empty_orbital": {"eV": 4.03, "percent_on_the_guest": 39}}, "+1": {"nearest_atoms_Å": {"O": [2.14, 2.14, 2.16, 2.17], "La": [2.52, 2.53]}, "largest_move_of_a_host_atom_Å": 0.63, "the_cell's_moment_μB": 0, "highest_filled_orbital": {"eV": 1.18, "percent_on_the_guest": 28}, "lowest_empty_orbital": {"eV": 6.42, "percent_on_the_guest": 5}}, "-1": {"nearest_atoms_Å": {"O": [2.26, 2.48, 2.52, 2.61, 2.65], "Al": [2.29, 2.43], "La": [2.68, 2.71]}, "largest_move_of_a_host_atom_Å": 2.08, "the_cell's_moment_μB": 0, "highest_filled_orbital": {"eV": 3.45, "percent_on_the_guest": 33}, "lowest_empty_orbital": {"eV": 6.87, "percent_on_the_guest": 3}}}}}, "structure": {"host": {"relaxed_in": "r²SCAN", "relaxed_by": "our DFT code", "cell": {"a": 5.369, "c": 13.111}, "sites": [["La", "6a", 0, 0, 0.25], ["Al", "6b", 0, 0, 0], ["O", "18e", 0.47, 0, 0.25]], "starting_structure": "a measured one from the Crystallography Open Database"}, "defect_in_r²SCAN": {"supercell_vectors_Å": [[-5.369, 3.1, 8.74], [-5.369, -3.1, -8.74], [0.0, -6.199, 8.74]], "the_16_nearest_atoms_from_the_guest_by_charge_Å": {"+3": [["O", 1.42, -0.77, 1.09], ["O", -1.43, 0.77, -1.09], ["O", -0.09, 1.56, 1.21], ["O", 0.08, -1.56, -1.2], ["La", 1.81, 1.07, -1.46], ["La", -1.82, -1.08, 1.47], ["Al", 1.39, 0.8, 2.27], ["Al", -1.4, -0.8, -2.26], ["Al", 1.38, -2.41, 0.01], ["Al", -1.39, 2.41, 0.0], ["O", 0.13, 2.97, -1.06], ["O", -0.13, -2.97, 1.07], ["O", 2.58, 1.65, 1.01], ["O", -2.59, -1.66, -1.0], ["O", -0.07, 0.12, -3.3], ["O", 0.06, -0.13, 3.3]], "+2": [["O", -1.49, 0.81, -1.14], ["O", 1.49, -0.81, 1.14], ["O", 0.09, -1.64, -1.26], ["O", -0.09, 1.64, 1.26], ["La", 1.8, 1.06, -1.45], ["La", -1.8, -1.06, 1.45], ["Al", 1.38, 0.8, 2.24], ["Al", -1.38, -0.8, -2.24], ["Al", 1.38, -2.39, 0.0], ["Al", -1.38, 2.39, 0.0], ["O", 0.13, 2.97, -1.07], ["O", -0.14, -2.97, 1.07], ["O", 2.59, 1.66, 1.0], ["O", -2.59, -1.66, -1.01], ["O", -0.06, 0.13, -3.3], ["O", 0.06, -0.13, 3.3]], "+1": [["O", 1.57, -0.86, 1.16], ["O", -1.55, 0.83, -1.21], ["O", -0.08, 1.73, 1.3], ["O", 0.09, -1.72, -1.33], ["La", -1.78, -1.07, 1.41], ["La", 1.77, 1.03, -1.46], ["Al", 1.38, 0.78, 2.21], ["Al", -1.37, 2.37, -0.03], ["Al", -1.37, -0.8, -2.25], ["Al", 1.37, -2.38, -0.02], ["O", 0.14, 2.95, -1.1], ["O", -0.14, -2.97, 1.04], ["O", 2.59, 1.65, 0.98], ["O", -2.58, -1.67, -1.02], ["O", 0.06, -0.13, 3.27], ["O", -0.06, 0.12, -3.33]], "-1": [["O", -0.13, -1.27, 1.89], ["Al", -2.17, -0.48, 0.53], ["Al", 1.33, 1.11, -1.66], ["O", -2.16, 0.62, -1.0], ["O", -1.52, -1.99, -0.45], ["O", 2.54, 0.15, -0.59], ["O", -1.77, 0.98, 1.66], ["La", 1.41, 1.15, 1.93], ["La", 1.4, -2.23, -0.52], ["La", -1.41, 2.66, -0.51], ["O", 1.21, -0.44, -2.79], ["O", 1.47, 2.66, -0.55], ["La", -1.36, -0.52, -2.74], ["O", -0.08, 1.93, -2.63], ["O", 2.56, -1.32, 1.64], ["O", -0.13, 3.2, 1.59]]}}}, "notes": {"on all the methods": ["Charges from +3 to −1 were calculated, in a supercell of 80 atoms whose images lie 10.7 Å apart. There, at one mean-value k-point, away from Γ, VASP relaxed 79 defect structures with PBEsol, and then, with r²SCAN, the best at each charge that the defect held. A relaxation stops, often at its first step in the second functional, once it is predicted to gain under 4 meV more in the first or 8 meV in the second (16 after its first step), and that gain is counted. One that runs out of steps may have up to 50 meV left. The size correction (after Kumagai and Oba) uses a static permittivity of 26 to 29 by axis. Of the structures in PBEsol, 60 began from random places, at charges of +3, +2, +1, 0 and −1, and two of these came to no usable end. Where PBEsol left other forms near the best there, the lowest few were relaxed in r²SCAN too. Last, four in PBEsol began from the best structure of a nearby charge. That stage found no clearly lower state that is counted. Since the first supercell's size can decide between close structures, one more of them, at a charge of +2, was relaxed in r²SCAN in a larger one too. No clearly lower state came of that.", "No charge more positive than +3 was calculated, though it may reach one, so a level may be missing, and the formation energy too high.", "Only its likeliest places and some random ones were calculated, so a lower one may have been missed.", "A guest that takes a host atom's site, and leaves that atom between the others, can count as this defect too, but the search often misses such forms. The values aren't compared with those of the two as separate defects, which may cost less.", "At a charge of −1 the larger supercell changed the energy by far more than is usual, so the two cells may have relaxed to different structures, and the energies and levels there are less sure.", "Only the nearest neighbours are listed, so longer bonds may be left out.", "Every value leaves out spin–orbit coupling, which in r²SCAN hardly changes the host's gap.", "The host was relaxed with its symmetry kept. On a coarser k-mesh that both codes took, VASP's gap with the supercell's PAW files differs from our DFT code's in HSE06 by +0.005 eV (+0.1%), and in DD-RSH-CAM by +0.012 eV (+0.2%).", "DD-RSH-CAM's share of exact exchange comes from the electronic permittivity in r²SCAN, and wasn't made self-consistent. Fitted to the screening in the random-phase approximation on r²SCAN's bands, its inverse range is 1.53 Å⁻¹.", "The search can still miss a lower structure. In 91 settled defects of a random sample, twelve further random starting structures at each charge that they held lowered the least energy at some Fermi level by over 0.1 eV in 11, in r²SCAN's first supercell. The median of those falls was 0.4 eV (17% of the gap), and the largest 1.9 eV. Counting unstable charges too, 27 of 424 states fell by over 0.1 eV. This record's values include no such further random structures.", "To scale any error here, 0.1 eV is 1.9% of this crystal's gap in HSE06. The tests and other runs of ours that the methods' notes cite mostly used earlier builds of the programs."], "on r²SCAN": ["Aligned by the mean electrostatic potential, HSE06's valence-band top lies 0.78 eV below r²SCAN's, and its conduction-band bottom 0.14 eV above r²SCAN's, whose gap is 4.39 eV with the supercell's settings. Unless it is said below, a deep level stays put while those edges move, so its depth changes by that edge's shift.", "With r²SCAN, VASP also relaxed the states that are stable or nearly so in a larger supercell, of 200 atoms whose images lie 14.2 Å apart, and corrected them likewise. That changed their energies by −0.04 eV at +3, −0.05 eV at +2, −0.13 eV at +1, −0.15 eV at 0 and −0.57 eV at −1. The results include those changes, while the structures and the relaxation that follows a capture are the first cell's. Any other charge takes the change of the nearest one that was repeated. Counting from the valence-band top, the first cell alone gave (+3/+2) at 1.19 eV; (+2/+1) at 1.89 eV; (+1/−1) at 5.13 eV. A still larger cell might move (+1/−1) and the formation energy by up to as much again, either way.", "The level (+1/−1) takes more than one electron at once (negative U), and there the charge 0 lies 0.20 eV higher.", "At a charge of +1, it has 4 O at 2.13 to 2.18 Å and 2 La at 2.51 Å. At a charge of +2, with one unpaired electron and 89% of the atoms' spin on one Ag and four O, it has 4 O at 2.06 Å. At a charge of +3, it has 4 O at 1.96 Å. At a charge of −1, it has 2 Al at 2.28 to 2.40 Å, 5 O at 2.28 to 2.62 Å and 4 La at 2.65 to 3.10 Å, and one O atom has moved 2.1 Å away from it.", "At a charge of +2 the defect can capture an electron from the conduction-band bottom, which frees 3.51 eV. The atoms then move, by 1.3 amu^½ Å in mass-weighted distance, and give 1.02 eV to phonons, so the emission peaks at 2.49 eV. Of that relaxation, 0.42 eV is the correction for the cell's size, mostly for the ions' polarisation beyond it. The motion and its forces are only those within the cell. By the forces that set off that motion, the phonons' mean energy is 78 meV, and so the Huang–Rhys factor is 13. That makes the band 0.66 eV wide at half its height in the cold, and 0.70 eV at 300 K. The two states' parabolas cross 1.5 eV up, which is the classical barrier to capture without light. Any error in HSE06's gap passes into these energies. Stiff modes rule the phonons' mean energy, so the Huang–Rhys factor is a lower bound. This isn't the light of a transition within Ag's own d or f shells, which wasn't calculated. In our tests of an earlier version of this method in GaN, emission peaks were 0.15 to 0.9 eV too low, or 4 to 26% of its gap.", "Where Ag has a partly filled d or f shell, its levels are less sure, since r²SCAN misplaces such a shell. Much of the conduction-band bottom lies on La, whose 4f levels r²SCAN misplaces, so the defect's levels are less sure than usual.", "HSE06 often makes so wide a gap too narrow, by a few tenths of an eV or, in the widest, by over 2 eV, so levels may lie further from one edge or both than is given, and one just inside the true gap may be missed. The edges' error also passes into the formation energies of charged states, and of those with a shallow or localised carrier.", "The chemical potentials rest on energies at 0 K in r²SCAN, by our DFT code, of the elements, the host and any competing phases, each relaxed within its symmetry and searched for lower magnetic states in small cells. Those phases were picked from lists of known and predicted crystals by earlier calculations and learned potentials' estimates, so one may have been missed. Unmeasured cells that seem to be only the host with a little of the guest weren't counted.", "At a charge of −1 it has in effect taken one O's site in the first supercell, so the atom without a site is the host's."], "on HSE06": ["Our DFT code then relaxed the perfect cell and five of the defect's structures in HSE06, on the same lattice. The perfect cell's atoms moved by up to 0.03 Å, which gained 0.03 eV, and the defect's structures were given the same moves beforehand. The valence-band top and the gap of 5.48 eV are HSE06's by our DFT code for the crystal's own cell, whose atoms were relaxed likewise, but on a k-mesh and with its symmetry kept. That widened the gap by 0.16 eV.", "At each structure's end our DFT code searched for a lower electronic state, with the net spin free. The atoms were held in that search, so it can miss a state that is lower only once they have moved. For the states that count it found none more than 0.03 eV lower.", "With r²SCAN, VASP also relaxed the states that are stable or nearly so in a larger supercell, of 200 atoms whose images lie 14.2 Å apart, and corrected them likewise. That changed their energies by −0.04 eV at +3, −0.05 eV at +2, −0.13 eV at +1, −0.15 eV at 0 and −0.57 eV at −1. HSE06 wasn't run in that cell, and its energies at those charges are given the same changes. A still larger cell might move a level by up to as much again, either way. Any other charge takes the change of the nearest one that was repeated.", "As the Fermi level rises through the gap, the defect's charge goes from +3 to +2, then +1, then −1. (+3/+2) lies 0.97 eV above the valence-band top and 4.51 eV below the conduction-band bottom. (+2/+1) lies 1.58 eV above the valence-band top and 3.90 eV below the conduction-band bottom. (+1/−1) lies 4.96 eV above the valence-band top and 0.52 eV below the conduction-band bottom. It takes more than one electron at once, but there the charge 0 lies 0.07 eV higher, so near that a negative U isn't shown.", "Counting from the valence-band top, the study from r²SCAN's energies, in HSE06's gap of 5.32 eV on r²SCAN's structure, has (+3/+2) at 1.19 eV; (+2/+1) at 1.81 eV; (+1/−1) at 4.91 eV.", "At a charge of +1, it has 4 O at 2.15 Å and 2 La at 2.51 Å. At a charge of +2, with one unpaired electron and 35% of the atoms' spin on one Ag, it has 4 O at 2.04 Å. At a charge of +3, it has 4 O at 1.94 Å. At a charge of −1, it has 5 O at 2.26 to 2.63 Å, 2 Al at 2.29 to 2.41 Å and 2 La at 2.67 to 2.72 Å, and one O atom has moved 2.1 Å away from it.", "The defect's own relaxation in HSE06 gained 0.05 eV at +3, 0.02 eV at +2, 0.03 eV at +1, 0.03 eV at 0 and 0.06 eV at −1.", "At a charge of +2 the defect can capture an electron from the conduction-band bottom, which frees 3.90 eV. The atoms then move, by 1.4 amu^½ Å in mass-weighted distance, and give 1.17 eV to phonons, so the emission peaks at 2.73 eV. Of that relaxation, 0.42 eV is the correction for the cell's size, mostly for the ions' polarisation beyond it. The motion and its forces are only those within the cell. By the forces that set off that motion, the phonons' mean energy is 80 meV, and so the Huang–Rhys factor is 15. That makes the band 0.72 eV wide at half its height in the cold, and 0.75 eV at 300 K. The two states' parabolas cross 1.6 eV up, which is the classical barrier to capture without light. Any error in HSE06's gap passes into these energies. Stiff modes rule the phonons' mean energy, so the Huang–Rhys factor is a lower bound. This isn't the light of a transition within Ag's own d or f shells, which wasn't calculated. This hybrid's light, as it's calculated here, wasn't checked against measurement.", "Where Ag has a partly filled d or f shell, its levels are less sure, since its starting structures and spins come from semilocal functionals, and a hybrid too can misplace such a shell. Much of the conduction-band bottom lies on La, whose 4f levels r²SCAN misplaces, so the defect's levels are less sure than usual.", "HSE06 often makes so wide a gap too narrow, by a few tenths of an eV or, in the widest, by over 2 eV, so levels may lie further from one edge or both than is given, and one just inside the true gap may be missed.", "At a charge of −1 it has pushed one O so far that it may have taken that atom's site, and left that atom as the interstitial. The two may then cost less apart."], "on DD-RSH-CAM": ["Our DFT code then relaxed the perfect cell and five of the defect's structures in DD-RSH-CAM, on the same lattice. The perfect cell's atoms moved by up to 0.02 Å, which gained 0.02 eV, and the defect's structures were given the same moves beforehand. The valence-band top and the gap of 6.42 eV are DD-RSH-CAM's by our DFT code for the crystal's own cell, whose atoms were relaxed likewise, but on a k-mesh and with its symmetry kept. That widened the gap by 0.10 eV. DD-RSH-CAM's share of exact exchange falls from 100% at short range to 23% at long range, which is the inverse of the crystal's electronic permittivity, and is half way between at 0.3 Å.", "At each structure's end our DFT code searched for a lower electronic state, with the net spin free. The atoms were held in that search, so it can miss a state that is lower only once they have moved. For the states that count it found none more than 0.03 eV lower.", "With r²SCAN, VASP also relaxed the states that are stable or nearly so in a larger supercell, of 200 atoms whose images lie 14.2 Å apart, and corrected them likewise. That changed their energies by −0.04 eV at +3, −0.05 eV at +2, −0.13 eV at +1, −0.15 eV at 0 and −0.57 eV at −1. DD-RSH-CAM wasn't run in that cell, and its energies at those charges are given the same changes. A still larger cell might move a level by up to as much again, either way. Any other charge takes the change of the nearest one that was repeated.", "As the Fermi level rises through the gap, the defect's charge goes from +3 to +2, then +1, then −1. (+3/+2) lies 1.42 eV above the valence-band top and 5.00 eV below the conduction-band bottom. (+2/+1) lies 2.22 eV above the valence-band top and 4.20 eV below the conduction-band bottom. (+1/−1) lies 5.74 eV above the valence-band top and 0.68 eV below the conduction-band bottom. It takes more than one electron at once, but there the charge 0 lies 0.01 eV higher, so near that a negative U isn't shown.", "Counting from the valence-band top, the study from r²SCAN's energies, in HSE06's gap of 5.3 eV, has (+3/+2) at 1.19 eV; (+2/+1) at 1.81 eV; (+1/−1) at 4.91 eV. That puts (+3/+2) 4.13 eV, (+2/+1) 3.51 eV and (+1/−1) 0.41 eV below HSE06's conduction-band bottom.", "At a charge of +1, it has 4 O at 2.14 to 2.17 Å and 2 La at 2.52 Å. At a charge of +2, with one unpaired electron and 35% of the atoms' spin on one Ag, it has 4 O at 2.04 Å. At a charge of +3, it has 4 O at 1.93 Å. At a charge of −1, it has 5 O at 2.26 to 2.65 Å, 2 Al at 2.29 to 2.43 Å and 2 La at 2.68 to 2.71 Å, and one O atom has moved 2.1 Å away from it.", "The defect's own relaxation in DD-RSH-CAM gained 0.09 eV at +3, 0.04 eV at +2, 0.03 eV at +1, 0.04 eV at 0 and 0.09 eV at −1.", "At a charge of +2 the defect can capture an electron from the conduction-band bottom, which frees 4.20 eV. The atoms then move, by 1.4 amu^½ Å in mass-weighted distance, and give 1.24 eV to phonons, so the emission peaks at 2.96 eV. Of that relaxation, 0.43 eV is the correction for the cell's size, mostly for the ions' polarisation beyond it. The motion and its forces are only those within the cell. By the forces that set off that motion, the phonons' mean energy is 81 meV, and so the Huang–Rhys factor is 15. That makes the band 0.75 eV wide at half its height in the cold, and 0.78 eV at 300 K. The two states' parabolas cross 1.8 eV up, which is the classical barrier to capture without light. Any error in DD-RSH-CAM's gap passes into these energies. Stiff modes rule the phonons' mean energy, so the Huang–Rhys factor is a lower bound. This isn't the light of a transition within Ag's own d or f shells, which wasn't calculated. This hybrid's light, as it's calculated here, wasn't checked against measurement.", "Where Ag has a partly filled d or f shell, its levels are less sure, since its starting structures and spins come from semilocal functionals, and a hybrid too can misplace such a shell. Much of the conduction-band bottom lies on La, whose 4f levels r²SCAN misplaces, so the defect's levels are less sure than usual.", "In our tests on oxides of Zn, Cd or main-group metals, DD-RSH-CAM's gap was usually wider than the measured one, in nine of them by 0.7 eV on average. So this gap may be too wide, and levels may lie nearer one edge or both than is given.", "At a charge of −1 it has pushed one O so far that it may have taken that atom's site, and left that atom as the interstitial. The two may then cost less apart."]}, "run_times": ["HSE06 single point, with a search for lower states, in our DFT code, 2 runs (80 to 81 atoms): 126 to 240 s each on 8 vCPUs (AMD EPYC).", "HSE06 relaxation, with a search for lower states, in our DFT code, 6 runs (80 to 81 atoms): 300 to 3,228 s each on 8 vCPUs (AMD EPYC, Intel Xeon).", "HSE06 band edges of the host in our DFT code (10 atoms): 9 s on 16 vCPUs (AMD EPYC).", "HSE06 relaxation of the host's own cell in our DFT code (10 atoms): 35 s on 8 vCPUs (Intel Xeon).", "HSE06 band edges of the host in our DFT code (10 atoms): 36 s on 8 vCPUs (Intel Xeon).", "DD-RSH-CAM single point, with a search for lower states, in our DFT code, 2 runs (80 to 81 atoms): 349 to 432 s each on 8 vCPUs (AMD EPYC, Intel Xeon).", "DD-RSH-CAM relaxation, with a search for lower states, in our DFT code, 6 runs (80 to 81 atoms): 354 to 3,816 s each on 8 vCPUs (AMD EPYC, Intel Xeon).", "DD-RSH-CAM band edges of the host in our DFT code (10 atoms): 19 s on 16 vCPUs (AMD EPYC).", "DD-RSH-CAM relaxation of the host's own cell in our DFT code (10 atoms): 54 s on 8 vCPUs (Intel Xeon).", "DD-RSH-CAM band edges of the host in our DFT code (10 atoms): 38 s on 8 vCPUs (AMD EPYC).", "HSE06 single point of a reference in our DFT code (1 atoms): 16 s on 8 vCPUs (AMD EPYC).", "r²SCAN single point, with a search for lower states, in our DFT code, 5 runs (80 to 81 atoms): 42 to 135 s each on 8 vCPUs (AMD EPYC, Intel Xeon).", "r²SCAN single point of a reference in our DFT code (1 atoms): 4 s on 8 vCPUs (AMD EPYC).", "G₀W₀ of the host in our DFT code (10 atoms): 23 s on 16 vCPUs (Intel Xeon).", "G₀W₀ of a doped supercell in our DFT code, 2 runs (81 atoms): 140 to 164 s each on 16 vCPUs (Intel Xeon)."]}